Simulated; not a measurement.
{"formula": "Co7Ni5", "space_group": "Pmm2", "property": "magnetocrystalline anisotropy and orbital moments", "method": {"name": "r²SCAN with spin–orbit coupling, in the projected form, by second variation, summed by tetrahedra, without the spins' canting", "program": "dft", "known_error": "On 20 ferromagnetic metals in our tests, given their measured structures and orders, it had the measured easy direction for 16 and the anisotropy constant within a factor of two for 10, but another order can reverse its sign. r²SCAN has no unique form for spins that can tilt. On 60 random magnets with small cells, in the DFT code but with smearing, older PAW data and coarser k-meshes, the spin–orbit part in its multicollinear form, which we trust less, differed from the projected form's by a median of 21%, and had the other sign for 6."}, "notes": ["The anisotropy field is 2K/M, the magnetic hardness is √(K/μ₀M²), and the bound on the energy product is for a coercivity as large as that field.", "The anisotropy is for 0 K, and includes the dipolar energy. We haven't tested the orbital moments against measurements.", "An element's sites are numbered as they come in the structure.", "The remaining notes are on the crystal's structure and ground state.", "r²SCAN puts the magnetic metals Cr, Fe and Co too low in energy beside many of their compounds, so one that has been made can seem unstable, most of all where that element is among its competing phases.", "r²SCAN can give a metal moments that are too large, or that the real one lacks, and can choose the wrong order."], "values": {"anisotropy_constant_MJ_per_m3": 0.31, "anisotropy_energy_meV_per_magnetic_atom": 0.021, "easy_axis": "b", "hard_axis": "a", "direction_is_clear_of_the_k_point_error": true, "anisotropy_field_T": 0.52, "magnetic_hardness_parameter": 0.41, "bound_on_the_energy_product_kJ_per_m3": 413, "spin_magnetisation_T": 1.52, "orbital_moments_μB": {"spins along b": {"Co1": 0.081, "Co2": 0.077, "Co3": 0.079, "Co4": 0.078, "Co5": 0.076, "Ni1": 0.049, "Ni2": 0.049, "Ni3": 0.047}, "spins along c": {"Co1": 0.081, "Co2": 0.08, "Co3": 0.081, "Co4": 0.078, "Co5": 0.078, "Ni1": 0.044, "Ni2": 0.049, "Ni3": 0.045}}}, "structure": {"cell": {"a": 2.459, "b": 7.421, "c": 6.994}, "sites": [["Co", "1a", 0, 0, 0], ["Co", "1a", 0, 0, 0.4977], ["Co", "1d", 0.5, 0.5, 0.7441], ["Co", "2g", 0, 0.3329, 0.4954], ["Co", "2h", 0.5, 0.1659, 0.2463], ["Ni", "1d", 0.5, 0.5, 0.2455], ["Ni", "2g", 0, 0.3333, 0.9958], ["Ni", "2h", 0.5, 0.1663, 0.747]], "relaxed_in": "r²SCAN", "starting_structure": "a calculated one from the Alexandria database"}, "ground_state": {"method": "r²SCAN", "program": "dft", "energy_above_hull_meV_per_atom": 36, "magnetic_order": "ferromagnetic"}, "notes_on_the_results": {"notes": ["Spin–orbit coupling is added to the collinear state by second variation. In r²SCAN the spin moments within atomic spheres are Co1 2.00, Co2 1.99, Co3 2.00, Co4 2.00, Co5 1.95, Ni1 0.78, Ni2 0.77, Ni3 0.77 μB. The magnetic atoms are taken to be those of Co1, Co2, Co3, Co4, Co5, Ni1, Ni2 and Ni3.", "The easiest direction is b. Spins along c cost 0.0209 meV per magnetic atom more, and along a, the hardest, 0.0232. The barrier between the first two is K = 0.315 MJ/m³, to within about 0.050 from the k-points and how they are summed.", "In meV per magnetic atom, the energy along c less that along b is made of +0.0183 from spin–orbit coupling in second variation with smearing, +0.0012 from removing the smearing and +0.0013 from the dipolar fields between the atoms (without a sample's shape). Half the change in each element's spin–orbit energy is Co −0.0143, Ni +0.0326. That splits what two elements cause together equally between them, and would add up to the first part if second order were exact.", "Orbital moments are means over a site's atoms, projected on orthogonalised (Löwdin) atomic orbitals, in second variation, and positive where parallel to the atom's spin.", "The dipolar part is summed over the spin density of the run without spin–orbit coupling. It leaves out each atom's field on itself, taking an atom to be all the points that lie nearest to it.", "In its projected form, r²SCAN sees the spin density only along the direction that is being tested, so a tilt of the spins away from that direction has no exchange field. Symmetry lets the spins cant when they lie along some of these directions. The projected form leaves out the energy of that canting, which can exceed the whole anisotropy, and reverse its sign.", "The finest k-mesh has 2,592 points. The directions' energies are summed on it by tetrahedra, which have no smearing but converge more slowly with the k-mesh. The density, the spin and orbital moments and the elements' shares have a Gaussian smearing of 0.1 eV. The PAW data and the cutoff, of 561 eV, are the defaults of the DFT code."]}, "run_times": {"this_property": ["r²SCAN single point (12 atoms, 324 k-points, spin-polarised): 51 s on 8 vCPUs (Intel Xeon).", "NumPy and SciPy, dipolar sum over the spin density: 4 s on 8 vCPUs (Intel Xeon).", "r²SCAN single point with force-theorem magnetic anisotropy, continued from the converged state (12 atoms, 324 k-points, 2,592-point k-mesh for the non-self-consistent bands, spin-polarised): 7.7 min on 8 vCPUs (Intel Xeon).", "Together these used 69 vCPU-minutes."]}}